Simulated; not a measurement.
{"formula": "BiFeO3", "space_group": "R3c", "property": "the elastic constants, and the bulk, shear and Young's moduli", "method": {"name": "small strains, starting from the crystal as relaxed in PBE+D3", "program": "our DFT code", "run_in": "PBE+D3", "as_run": ["Our DFT code strained the relaxed crystal, in PBE+D3."], "by_quantity": ["bulk modulus: PBE+D3, Hill's mean"], "in_general": "The cell is strained slightly along each independent direction, its atoms are relaxed, and the elastic constants are read from the stresses, in the ground state's own method and magnetic order. The moduli are Hill's means for a dense polycrystal at 0 K. They say how a perfect crystal gives at first, and nothing of when it yields or breaks. Our DFT code, VASP or ABINIT gives the forces and stresses, and our own scripts fit the constants to them. Outside our DFT code they also relax the atoms, and they correct VASP's stress for its cutoff."}, "notes": ["Our DFT code strained the relaxed crystal, in PBE+D3."], "caution": "Some of these results are doubtful; see the notes after them.", "values": {"bulk_modulus_in_GPa": 109, "shear_modulus_in_GPa": 36, "Young's_modulus_in_GPa": 98}, "structure": {"cell": {"a": 5.585, "c": 13.791}, "sites": [["Bi", "6a", 0, 0, 0], ["Fe", "6a", 0, 0, 0.2261], ["O", "18b", 0.1012, 0.3499, 0.2891]], "relaxed_in": "PBE+D3", "starting_structure": "a measured one from the Crystallography Open Database"}, "notes_on_the_results": {"notes": ["Elastic constants in GPa (atoms relaxed under strains of about 1%, x along a and y in the plane of a and b): C₁₁ = 213, C₁₂ = 125, C₁₃ = 54.7, C₃₃ = 137, C₄₄ = 34.7, C₁₄ = 23.0.", "A polycrystal, by Hill's mean: bulk modulus 109 GPa, shear modulus 36.4 GPa, Young's modulus 98.3 GPa, Poisson's ratio 0.35. The crystal is so anisotropic that the mean is only a rough guide, since Reuss's and Voigt's bounds put the shear modulus between 28.4 and 44.5 GPa."]}, "run_times": {"this_calculation": ["Our DFT code, PBE+D3 relaxation in a fixed cell for the elastic constants, 5 runs (10 atoms, 432 k-points, spin-polarised): from 17 s (2 steps) to 2.0 min (5 steps) on 16 vCPUs, summing to 7.1 min."]}}